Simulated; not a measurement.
{"formula": "Zn4O3S", "space_group": "I-42m", "property": "effective masses", "method": {"name": "r²SCAN without spin–orbit coupling or phonons, as the bare bands' conductivity masses, averaged over each edge's carriers at 300 K", "program": "The DFT code and BoltzTraP2 26.3.1"}, "notes": ["A carrier's mass is the harmonic mean over directions.", "The distance to the next band is the least at one k-point, among the states within 0.1 eV of the edge.", "The remaining notes are on the crystal's structure and ground state.", "The gap of an oxide of Zn, Cd, In or tetravalent Sn in r²SCAN is often half the real one."], "caution": "Some of these results are doubtful; see the notes after them.", "values": {"electron_mass_mₑ": 0.19, "electron_masses_by_direction_mₑ": {"in the ab plane": 0.2, "along c": 0.18}, "electron_density_of_states_mass_mₑ": 0.19, "effective_density_of_conduction_states_at_300_K_per_cm3": 2e+18, "conduction_bottom_at": "Γ", "distance_to_the_next_conduction_band_eV": 3.63, "hole_mass_mₑ": 1.6, "hole_masses_by_direction_mₑ": {"in the ab plane": 1.5, "along c": 1.8}, "hole_density_of_states_mass_mₑ": 3.4, "effective_density_of_valence_states_at_300_K_per_cm3": 1.6e+20, "valence_top_at": "Γ", "distance_to_the_next_valence_band_eV": 0.0}, "structure": {"cell": {"a": 4.782, "c": 9.38}, "sites": [["Zn", "8i", 0.2231, 0.2231, 0.1367], ["O", "2a", 0, 0, 0], ["O", "4d", 0, 0.5, 0.25], ["S", "2b", 0, 0, 0.5]], "relaxed_in": "r²SCAN", "starting_structure": "a calculated one from the Open Quantum Materials Database"}, "ground_state": {"method": "r²SCAN", "program": "dft", "energy_above_hull_meV_per_atom": 68, "magnetic_order": "none"}, "notes_on_the_results": {"notes": ["The gap of these bands, 1.33 eV, is well under HSE06's with spin–orbit coupling, 2.34, so a light band's mass is probably too light."], "on_the_method": {"known_error": "These bands' gap is far from HSE06's, which our tests don't cover, and a light band's mass can then be off by a factor of two or more."}}, "run_times": {"this_property": ["r²SCAN single point with band energies, 4 runs (8 atoms, 5×5×5 k-mesh): from 8 s (bands at 50 k-points) to 17 s (bands at 172 k-points) on 4 vCPUs (AMD EPYC), summing to 52 s.", "r²SCAN single point with band energies, 2 runs (8 atoms, 5×5×5 k-mesh, bands at 320 k-points): 7 to 8 s each on 16 vCPUs (AMD EPYC).", "BoltzTraP2, band interpolation and Boltzmann transport (8 atoms, 4 bands, 529 irreducible k-points): 32 s on 4 vCPUs (AMD EPYC).", "Together these used 9.6 vCPU-minutes."]}}